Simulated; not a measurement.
{"formula": "Zr5Si3", "space_group": "P6_3/mcm", "property": "a structure, formation energy and energy above competing phases from up to four learned potentials", "method": {"name": "a look by learned potentials, starting from the crystal as relaxed in r²SCAN", "program": "UPET 0.3.1; MACE 0.3.16; ASE 3.30", "run_in": "the learned potential PET-MAD", "as_run": ["Learned potentials relaxed the crystal again, with its symmetry kept, so the structure and all values here come from their relaxations and not from DFT's. They give no moments and no gap. This is PET-MAD's structure."], "in_general": "Up to four learned potentials, and not DFT, relax the crystal, its elements and its likeliest competing phases: PET-MAD 1.6 and PET-OMATPES, which learned r²SCAN, and PET-OMat and MACE-MPA-0, which learned PBE. The first that suits it gives the values. None has dispersion or tells magnetic orders apart. For nine in ten dense, nonmagnetic crystals, volume was within 1% of r²SCAN's, and energy above competing phases within 25 meV per atom. ASE relaxes each structure, and our own scripts compare their energies. A gas is taken as a solid, with a fixed correction to r²SCAN's gas in the potentials that learned that functional."}, "notes": ["potential | learned from | space group | volume (Å³ per atom) | formation energy (eV per atom) | height above the lowest mixture (meV per atom)", "Fixed settings of the potentials' relaxations of a crystal and its competing phases, unless a run says otherwise: BFGS moves the atoms and the cell together, in steps of up to 0.15 Å, until the forces are under 0.003 eV/Å or ten energies in a row lie within 0.04 meV per atom. It stops after 300 steps, or fewer in a cell of over 20 atoms, and has then settled only if its energy moved by under 2 meV per atom in the last fifth of those steps."], "values": {"volume_in_a_learned_potential_at_its_own_relaxed_structure_in_Å³_per_atom": 19.35, "formation_energy_in_a_learned_potential_at_its_own_relaxed_structures_in_eV_per_atom": -0.879, "energy_above_competing_phases_in_a_learned_potential_at_its_own_relaxed_structures_in_meV_per_atom": 23}, "structure": {"cell": {"a": 7.997, "c": 5.573}, "sites": [["Zr", "4d", "1/3", "2/3", 0], ["Zr", "6g", 0.2543, 0, 0.25], ["Si", "6g", 0.6112, 0, 0.25]], "relaxed_in": "r²SCAN", "starting_structure": "a measured one from the Crystallography Open Database"}, "notes_on_the_results": {"notes": ["Learned potentials relaxed the crystal again, with its symmetry kept, so the structure and all values here come from their relaxations and not from DFT's. They give no moments and no gap. This is PET-MAD's structure.", "Relaxed Zr₅Si₃: space group P6_3/mcm, 16 atoms in the primitive cell, 19.35 Å³ per atom, 5.80 g/cm³", "{\"group\": \"P6_3/mcm\", \"cell\": {\"a\": 7.997, \"c\": 5.59}, \"sites\": [[\"Zr\", \"4d\", \"1/3\", \"2/3\", 0], [\"Zr\", \"6g\", 0.254, 0, 0.25], [\"Si\", \"6g\", 0.6108, 0, 0.25]]}", "Neighbours: Zr1 has 8 Zr (2 at 2.79 and 6 at 3.34 Å) and 6 Si at 2.84 Å. Zr2 has 5 Si (2 at 2.74, 1 at 2.85 and 2 at 3.00 Å) and 10 Zr (4 at 3.34, 4 at 3.46 and 2 at 3.52 Å). Si has 9 Zr at 2.74 to 3.00 Å. The shortest Si–Si distance is 3.31 Å.", "PET-MAD | r²SCAN | P6_3/mcm | 19.35 | −0.879 | 23", "PET-OMATPES | r²SCAN | P6_3/mcm | 19.25 | −0.865 | 26", "PET-OMat | PBE | P6_3/mcm | 19.35 | −0.821 | 29", "MACE-MPA-0 | PBE | P6_3/mcm | 19.05 | −0.806 | 47", "Each potential's energies are on its own scale. It relaxed the elements too, and the listed phases that were likeliest to compete: 2 compounds of other formulas. In PET-MAD the energy above these competing phases is 23 meV per atom, which is the height above the mixture.", "In each potential, the lowest mixture is 62% Zr₃Si₂ (from the Materials Project, space group P4/mbm) and 38% Zr₂Si (from the Materials Project, space group I4/mcm), by atoms.", "Relaxing the crystal took 8 steps in PET-MAD, 10 steps in PET-OMATPES (from PET-MAD's result), 9 steps in PET-OMat and 11 steps in MACE-MPA-0."]}, "run_times": {"this_calculation": ["The learned potentials MACE-MPA-0, PET-MAD, PET-OMat and PET-OMATPES, relaxation in each, 7 runs: from 18 s to 29 s (both of those: 16 atoms) on 4 vCPUs, summing to 2.7 min."]}}